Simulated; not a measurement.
{"formula": "AlSe2", "space_group": "C2/m", "property": "relaxed structure and formation energy", "method": {"name": "r²SCAN+rVV10", "program": "dft", "known_error": "On layered crystals in our tests, it missed measured formation enthalpies by 0.08 eV per atom and volumes by 1.9% on average. Its competing phases and elements may have used any of our builds. Put on one zero, their energies agreed within 0.13 meV per atom in nine of ten, but about one magnetic run in fifty ended in another state."}, "notes": ["The hull is built from a list of measured and predicted phases of these elements, in the same method. Most of those were relaxed by a learned potential and then loosely by DFT, which in a few left the potential's cell as it was.", "A label such as Se1 counts that element's sites, in the structure's order.", "The formation energy is relative to fcc Al and trigonal Se.", "Our list of phases has no other structure of this formula, so none was compared.", "The gap in r²SCAN+rVV10 is typically 20 to 30% too narrow, by our tests."], "caution": "Some of these results are doubtful; see the notes after them.", "structure": {"cell": {"a": 14.342, "b": 3.58, "c": 5.741, "beta": 100.56}, "sites": [["Al", "4i", 0.1574, 0, 0.5071], ["Se", "4i", 0.3094, 0, 0.7738], ["Se", "4i", 0.4395, 0, 0.321]], "relaxed_in": "r²SCAN+rVV10", "before_relaxation": {"source": "a calculated one from the Alexandria database", "space_group": "C2/m", "cell": {"a": 14.542, "b": 3.614, "c": 6.694, "beta": 103.8}, "sites": [["Al", "4i", 0.1601, 0, 0.4913], ["Se", "4i", 0.3102, 0, 0.7513], ["Se", "4i", 0.4311, 0, 0.3557]]}}, "values": {"formation_energy_eV_per_atom": -0.725, "energy_above_hull_meV_per_atom": 105, "cohesive_energy_eV_per_atom": 3.77, "band_gap_eV": 1.18, "gap_is_direct": false, "least_direct_gap_eV": 1.29, "density_g_per_cm3": 4.24, "volume_Å3_per_atom": 24.14, "magnetic_order": "none", "dimensions_of_bonding": 2, "is_polar": false, "nearest_neighbours_Å": {"Al–Se": 2.42, "Se–Se": 2.43}, "neighbours": {"Al": "5 Se (1 at 2.42, 2 at 2.51 and 2 at 2.57 Å) [AlSe₅ square pyramid]", "Se1": "3 Al (1 at 2.42 and 2 at 2.51 Å)", "Se2": "1 Se at 2.43 Å and 2 Al at 2.57 Å"}, "shortest_distances_of_other_pairs_Å": {"Al–Al": 3.22}, "lowest_mixture_of_other_formulas": [{"formula": "Al2Se3", "space_group": "Pnma", "share_of_atoms": 0.833, "formation_energy_eV_per_atom": -0.996, "structure_is_by_analogy": true}, {"formula": "Se", "share_of_atoms": 0.167}], "energy_above_that_mixture_meV_per_atom": 105}, "notes_on_the_results": {"notes": ["DFT reaches this structure both by itself and after a learned potential has taken the relaxation's first steps. No distortion of lower symmetry was looked for, except any that an order of spins or orbitals brings, so the crystal may be unstable against one.", "In a separate calculation of its elastic constants at 0 K, a strain lowered the structure's energy, so it came out mechanically unstable. These values are for it undistorted.", "Through its 5 Se, Al shares edges with 4 Al.", "The strongest bonds, judged by their lengths, form layers, and the shortest contact between those is Se–Se at 3.35 Å.", "The Al₂Se₃ in the mixture lies 5 meV per atom below a measured form, which is in space group Cc (COD 2310488).", "No moments survive from a start with parallel spins.", "The band gap is indirect, from Γ to a point near k = (0.33, 0, 0.19). At their nearest, the two edges' k-points lie 0.28 Å⁻¹ apart. The least direct gap lies at a point near k = (0.27, 0, 0.18). Here k is in the reciprocal axes of the conventional cell."]}, "run_times": {"relaxation_and_ground_state": ["The learned potential PET-MAD, first guess at the structure, which DFT may not use (6 atoms): 9 s on 4 vCPUs (AMD EPYC).", "r²SCAN+rVV10 single point, 2 runs (6 atoms, spin-polarised): 14 s (80 k-points) and 15 s (64 k-points) on 4 vCPUs (AMD EPYC).", "r²SCAN+rVV10 relaxation, 3 runs (6 atoms): from 11 s (48 k-points, 7 steps) to 16 s (80 k-points, 10 steps) on 4 vCPUs (AMD EPYC), summing to 42 s.", "r²SCAN+rVV10 relaxation (6 atoms, 288 k-points, 2 steps): 6 s on 16 vCPUs (AMD EPYC).", "r²SCAN+rVV10 single point with band energies, 3 runs (6 atoms, 80 k-points): from 7 s (bands at 20 k-points) to 16 s (bands at 147 k-points) on 4 vCPUs (AMD EPYC), summing to 33 s.", "Together these used 9.1 vCPU-minutes."]}}